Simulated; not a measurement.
{"formula": "Hf2InB", "space_group": "P6_3/mmc", "property": "optical response and colour of a metal", "method": {"name": "r²SCAN", "program": "dft", "known_error": "In our tests on 21 metals, its reflectance near 633 nm missed the measured one by 4 percentage points in the median, but by 19 to 28 in copper, TiN and AuAl₂, and in an earlier test by 38 in VN."}, "notes": ["The spectrum is that of independent particles, without local fields or spin–orbit coupling. The free electrons' damping isn't calculated, but taken as 0.1 eV. The transitions between bands are smeared by 0.1 eV, and their lifetimes, which would smooth peaks and dips, are left out.", "A reflectance is a flat surface's at normal incidence, and the colour is that of its mirror reflection in daylight. They and ε are means over polarisations. The film is free-standing and has that mean ε, and the sunlight is AM1.5G. The sphere is far smaller than the wavelength, and a value for a range is a mean over photon energy. The dip is the lowest clear local minimum from 390 to 750 nm, and its place is only rough.", "The lowest plasmon is taken as the first energy at which ε₁ rises through zero with an ε₂ under 2, or under 5 if that zero is sharp. The strongest peak of energy loss can lie far higher. Over 8 eV ε₁ often grazes zero, so the plasmon can be many eV wide, and another zero could have counted. Its energy hasn't been tested against measurement."], "structure": {"cell": {"a": 3.407, "c": 15.11}, "sites": [["Hf", "4f", "1/3", "2/3", 0.5839], ["In", "2c", "1/3", "2/3", 0.25], ["B", "2a", 0, 0, 0]], "relaxed_in": "r²SCAN", "starting_structure": "a calculated one, made by putting other elements into a structure from the Materials Project or the Crystallography Open Database and relaxing it with the learned potential PET-OMat"}, "values": {"unscreened_plasma_energy_of_free_electrons_eV": 4.47, "least_unscreened_plasma_energy_over_polarisations_eV": 2.34, "polarisation_of_plasmon_and_onset": "across c", "lowest_plasmon_eV": 15.92, "interband_onset_eV": null, "reflectance_percent": {"450 nm": 39, "550 nm": 44, "633 nm": 44, "650 nm": 45}, "permittivity_at_633_nm": {"ε1": 2.6, "ε2": 11}, "dip_in_reflectance": {"wavelength_nm": 470, "reflectance_percent": 38}, "interband_ε2": {"0.5 eV": 37, "0.75 eV": 52, "1 eV": 18, "1.25 eV": 14, "1.5 eV": 12, "2 eV": 11, "3 eV": 13, "5 eV": 8.6}, "colour_CIELAB": {"L*": 71, "a*": 0, "b*": 4, "C*": 4}, "sunlight_absorbed_by_an_opaque_piece_percent": 47, "daylight_through_a_10_nm_film_percent": 35, "width_of_hyperbolic_range_eV": 0.0, "absorption_of_a_small_sphere_in_water_um2_per_um3": {"400 to 700 nm": 16, "700 to 1350 nm": 7.7}, "mean_interband_ε2_from_800_to_2500_nm": 27}, "ground_state": {"method": "r²SCAN", "program": "dft", "energy_above_hull_meV_per_atom": 60, "magnetic_order": "none"}, "notes_on_the_results": {"notes": ["The free electrons' plasma energy is 4.47 eV (5.2 across c and 2.3 along c). The plasmon is given for light polarised across c, where the crystal conducts best. That polarisation's ε₁ first rises through zero at 2.04 eV, but with an ε₂ of 11 that is too damped to count as a plasmon. The lowest zero that is sharp, or has little loss, is the plasmon at 15.92 eV.", "Up to 8 eV, the mean ε₂ of the transitions between bands has a local peak of 58 at 0.7 eV. For light polarised across c, the ε₂ of the transitions between bands is already over 1 at 0.3 eV, the lowest energy that is looked at, so no onset is given. A clear window, in which it stays under 1 just above the plasmon, is looked for only where the plasmon lies under 5 eV.", "At 633 nm, by axis, ε is −0.89 + 11i across c and 9.7 + 11i along c. Depending on the polarisation, it reflects 46% across c and 39% along c, a contrast of 7 points.", "The absorption of a small sphere of it in water has no strong, clear peak between 0.5 and 5 eV, but rises to 59 μm² per μm³ by 5 eV. The sphere's plasmon needs ε₁ near −3.5 and a small ε₂.", "From 0.91 eV to 2.04 eV, ε₁ is negative for one polarisation and positive for another, and that is the widest of several such stretches. But to count as hyperbolic it has to be larger in size than ε₂ in both, and no such range is 0.05 eV wide. Within that stretch it comes nearest at 1.08 eV, where ε is −27 + 17i across c and 9.5 + 17i along c."]}, "run_times": {"this_property": ["r²SCAN single point with independent-particle optics (8 atoms, 507 k-points, 135 bands, k·p interpolation between the k-points): 63 s on 4 vCPUs (AMD EPYC)."]}}